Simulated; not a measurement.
{"formula": "RbIn4Br5", "space_group": "I4/m", "property": "effective masses", "method": {"name": "r²SCAN+rVV10 without spin–orbit coupling or phonons, as the bare bands' conductivity masses, averaged over each edge's carriers at 300 K", "program": "The DFT code and BoltzTraP2 26.3.1", "known_error": "In our tests against HSE06 with spin–orbit coupling, r²SCAN's mean masses were 8% off for the electrons of 12 semiconductors and 13% off for the holes of nine, which were mostly too light."}, "notes": ["A carrier's mass is the harmonic mean over directions.", "The distance to the next band is the least at one k-point, among the states within 0.1 eV of the edge.", "Spin–orbit coupling on its heavy atoms can change the masses markedly.", "Coordinates of k are in the reciprocal axes of the conventional cell.", "The remaining notes are on the crystal's structure and ground state.", "The gap of a halide in r²SCAN+rVV10 is typically 25 to 35% too narrow, by our tests."], "values": {"electron_mass_mₑ": 0.44, "electron_masses_by_direction_mₑ": {"in the ab plane": 0.56, "along c": 0.31}, "electron_density_of_states_mass_mₑ": 1.1, "effective_density_of_conduction_states_at_300_K_per_cm3": 3e+19, "conduction_bottom_at": "zone-boundary point k = (0.5, 0, 0.5)", "distance_to_the_next_conduction_band_eV": 0.42, "hole_mass_mₑ": 0.52, "hole_masses_by_direction_mₑ": {"in the ab plane": 0.77, "along c": 0.32}, "hole_density_of_states_mass_mₑ": 1.4, "effective_density_of_valence_states_at_300_K_per_cm3": 4.1e+19, "valence_top_at": "zone-boundary point k = (0.5, 0, 0.5)", "distance_to_the_next_valence_band_eV": 0.37}, "structure": {"cell": {"a": 10.455, "c": 6.608}, "sites": [["Rb", "2a", 0, 0, 0], ["In", "8h", 0.2005, 0.3979, 0], ["Br", "2b", 0, 0, 0.5], ["Br", "8h", 0.0965, 0.6901, 0]], "relaxed_in": "r²SCAN+rVV10", "starting_structure": "a calculated one from the Alexandria database"}, "ground_state": {"method": "r²SCAN+rVV10", "program": "dft", "energy_above_hull_meV_per_atom": 70, "magnetic_order": "none"}, "run_times": {"this_property": ["r²SCAN+rVV10 single point with band energies (10 atoms, 32 k-points, bands at 28 k-points): 15 s on 4 vCPUs (Intel Xeon).", "r²SCAN+rVV10 single point with band energies, 5 runs (10 atoms, 32 k-points): from 7 s (bands at 260 k-points) to 12 s (bands at 257 k-points) on 16 vCPUs, summing to 48 s.", "BoltzTraP2, band interpolation and Boltzmann transport (10 atoms, 5 bands, 647 irreducible k-points): 12 s on 4 vCPUs (Intel Xeon).", "Together these used 15 vCPU-minutes."]}}